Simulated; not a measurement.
{"formula": "Ni2TiSn", "space_group": "Fm-3m", "property": "relaxed structure and ground state", "method": {"name": "LAK", "program": "VASP 6.6.1", "in_general": "The crystal is relaxed with density functional theory in VASP, a plane-wave PAW code, using LAK, a meta-GGA functional, with spin. DFT starts from a learned potential's guess (PET-MAD or PET-OMat) where that lies near the starting structure, and from the starting structure too where the guess goes far. A few collinear magnetic orders are tried wherever a moment survives, and the relaxation keeps the starting symmetry unless such an order lowers it. All this is at 0 K, for perfectly ordered crystals, without zero-point energy, spin–orbit coupling, a Hubbard U or long-range dispersion forces. VASP gives the energies, forces and stresses, and our own optimiser moves the atoms and the cell, with the stress corrected for the finite cutoff."}, "values": {"volume_Å3_per_atom": 14.58, "density_g_per_cm3": 8.08, "formation_energy_eV_per_atom": -0.281, "band_gap_eV": 0.0, "magnetic_order": "none"}, "structure": {"cell": {"a": 6.156}, "sites": [["Ni", "8c", 0.25, 0.25, 0.25], ["Ti", "4a", 0, 0, 0], ["Sn", "4b", 0.5, 0.5, 0.5]], "relaxed_in": "LAK", "starting_structure": "a measured one from the Crystallography Open Database", "before_relaxation": {"space_group": "Fm-3m", "cell": {"a": 6.089}, "sites": [["Ni", "8c", 0.25, 0.25, 0.25], ["Ti", "4a", 0, 0, 0], ["Sn", "4b", 0.5, 0.5, 0.5]]}}, "measured": ["Measured at an unlisted temperature: a = 6.089 Å (Jeitschko, Metallurgical Transactions 1, 3159, 1970; COD 1538588). The relaxed volume is 3.3% larger."], "notes_on_the_results": {"notes": ["Relaxed Ni₂TiSn: space group Fm-3m, 4 atoms in the primitive cell, 14.58 Å³ per atom, 8.08 g/cm³", "Neighbours: Ni has 4 Sn at 2.67 Å, 4 Ti at 2.67 Å and 6 Ni at 3.08 Å. Ti has 8 Ni at 2.67 Å and 6 Sn at 3.08 Å. Sn has 8 Ni at 2.67 Å and 6 Ti at 3.08 Å.", "Formation energy: −0.281 eV per atom, from ferromagnetic fcc Ni (space group Fm-3m), ω-Ti (space group P6/mmm, ferrimagnetic in LAK, unlike the real metal; LAK puts this form 16 meV per atom lower than hcp Ti) and grey Sn (space group Fd-3m).", "Magnetism: no moments. No lower state came from starting with parallel spins.", "Band gap (LAK): none, so it is a metal. The density of states at the Fermi level, averaged over about 0.1 eV, is 0.60 per eV per atom."]}, "run_times": {"this_calculation": ["VASP, LAK single point, 3 runs (4 atoms, light settings): from 35 s (432 k-points) to 2.3 min (432 k-points, spin-polarised) on 4 vCPUs (AMD EPYC), summing to 4.2 min.", "The learned potential PET-OMat, finite-difference Hessian to precondition DFT's relaxation, 2 runs (4 atoms): 7 to 8 s each on 4 vCPUs (Intel Xeon).", "VASP, LAK relaxation (4 atoms, 7×7×7 k-mesh, 3 steps): 2.9 min on 4 vCPUs (AMD EPYC).", "VASP, LAK relaxation (4 atoms, 12×12×12 k-mesh, 3 steps): 2.7 min on 16 vCPUs (Intel Xeon).", "VASP, LAK single point with band energies (4 atoms, 9×9×9 k-mesh, bands at 72 k-points): 3.6 min on 4 vCPUs (AMD EPYC).", "Together these used 87 vCPU-minutes."]}}